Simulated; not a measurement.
{"formula": "Y3RuAl3Sn2", "space_group": "P-62m", "property": "relaxed structure and formation energy", "method": {"name": "r²SCAN", "program": "dft", "known_error": "On alloys and other crystals with few anions or none in our tests, it missed measured formation enthalpies by 0.05 eV per atom and volumes by 1.5% on average. Its competing phases and elements may have used any of our builds. Put on one zero, their energies agreed within 0.13 meV per atom in nine of ten, but about one magnetic run in fifty ended in another state."}, "notes": ["A learned potential took the relaxation's first steps, and DFT finished it. No distortion of lower symmetry was looked for, except any that an order of spins or orbitals brings, so the crystal may be unstable against one.", "The values with spin–orbit coupling rest on a further run, with no atom moved. All the others leave it out.", "The hull is built from a list of measured and predicted phases of these elements, in the same method. Most of those were relaxed by a learned potential and then loosely by DFT, which in a few left the potential's cell as it was.", "In our tests the cohesive energies of 22 transition metals missed by 0.4 eV per atom on average, and a compound carries its elements' errors in proportion.", "The states at the Fermi level are averaged over about 0.1 eV.", "The formation energy is relative to hcp Y (ferromagnetic in r²SCAN, unlike the real metal; the moments lower that metal by about 40 meV per Y atom), hcp Ru, fcc Al and grey Sn.", "Our list of phases has no other structure of this formula, so none was compared.", "r²SCAN puts grey tin, the reference for Sn, about 0.1 eV per atom too far below white tin, the metal (against the real difference in Mehl et al., arXiv:2010.07168). So a metal's formation energy can be about 0.1 eV too high for each Sn atom, as our fit to measured intermetallics also finds, with a wide scatter. That changes its energy above the hull only where elemental Sn is a competing phase."], "structure": {"cell": {"a": 7.233, "c": 4.362}, "sites": [["Y", "3f", 0.3967, 0, 0], ["Ru", "1a", 0, 0, 0], ["Al", "3g", 0.7843, 0, 0.5], ["Sn", "2d", "1/3", "2/3", 0.5]], "relaxed_in": "r²SCAN", "before_relaxation": {"source": "a calculated one from the Alexandria database", "space_group": "P-62m", "cell": {"a": 7.229, "c": 4.386}, "sites": [["Y", "3f", 0.3993, 0, 0], ["Ru", "1a", 0, 0, 0], ["Al", "3g", 0.7826, 0, 0.5], ["Sn", "2d", "1/3", "2/3", 0.5]]}}, "values": {"formation_energy_eV_per_atom": -0.748, "energy_above_hull_meV_per_atom": 51, "cohesive_energy_eV_per_atom": 4.74, "band_gap_eV": 0.0, "states_at_fermi_level_per_eV_per_atom": 0.29, "unenhanced_sommerfeld_coefficient_mJ_per_K2_per_mol_of_atoms": 0.69, "density_g_per_cm3": 5.77, "volume_Å3_per_atom": 21.96, "magnetic_order": "none", "formation_energy_with_spin_orbit_eV_per_atom": -0.749, "band_gap_with_spin_orbit_eV": 0.0, "states_at_fermi_level_with_spin_orbit_per_eV_per_atom": 0.29, "dimensions_of_bonding": 3, "is_polar": false, "nearest_neighbours_Å": {"Ru–Al": 2.68, "Y–Ru": 2.87, "Al–Sn": 2.93}, "neighbours": {"Y": "1 Ru at 2.87 Å, 4 Sn at 3.11 Å and 6 Al (4 at 3.31 and 2 at 3.55 Å)", "Ru": "6 Al at 2.68 Å and 3 Y at 2.87 Å", "Al": "2 Ru at 2.68 Å, 2 Al at 2.70 Å, 2 Sn at 2.93 Å and 6 Y (4 at 3.31 and 2 at 3.55 Å)", "Sn": "3 Al at 2.93 Å and 6 Y at 3.11 Å"}, "shortest_distances_of_other_pairs_Å": {"Y–Y": 3.84}, "lowest_mixture_of_other_formulas": [{"formula": "Y5Sn4", "space_group": "Pnma", "share_of_atoms": 0.5, "formation_energy_eV_per_atom": -0.891, "structure_is_from": "the Materials Project"}, {"formula": "RuAl2", "space_group": "Fddd", "share_of_atoms": 0.333, "formation_energy_eV_per_atom": -0.769, "structure_is_from": "the Materials Project"}, {"formula": "YAl2", "space_group": "Fd-3m", "share_of_atoms": 0.167, "formation_energy_eV_per_atom": -0.581, "structure_is_from": "the Materials Project"}], "energy_above_that_mixture_meV_per_atom": 51}, "notes_on_the_results": {"notes": ["No lower state came from starting with parallel spins.", "It has no gap, as the valence and conduction bands overlap, by at least 0.26 eV.", "With spin–orbit coupling it has no gap, as the valence and conduction bands overlap by at least 0.32 eV. Without it there is none, as they overlap by at least 0.26 eV. The two overlaps come from different k-points, so a change in them needn't all be the coupling's."]}, "run_times": {"relaxation_and_ground_state": ["The learned potential PET-MAD, first guess at the structure, which DFT may not use (9 atoms): 16 s on 4 vCPUs (Intel Xeon).", "r²SCAN single point, 5 runs (9 atoms): from 9 s (200 k-points, light settings) to 20 s (588 k-points) on 4 vCPUs (AMD EPYC), summing to 78 s.", "r²SCAN relaxation (9 atoms, 225 k-points, 5 steps): 18 s on 4 vCPUs (AMD EPYC).", "r²SCAN single point with band energies, 2 runs (9 atoms, 324 k-points): 12 s (bands at 307 k-points) and 13 s (bands at 116 k-points) on 16 vCPUs (AMD EPYC).", "r²SCAN single point with band energies (9 atoms, 324 k-points, bands at 23 k-points): 15 s on 4 vCPUs (AMD EPYC).", "r²SCAN single point with density of states (9 atoms, 112 k-points, 896-point k-mesh for the density of states): 19 s on 4 vCPUs (AMD EPYC).", "r²SCAN+SOC single point with density of states (9 atoms, 112 k-points, 896-point k-mesh for the density of states): 13 s on 16 vCPUs (AMD EPYC).", "r²SCAN+SOC single point with band energies (9 atoms, 112 k-points, bands at 10 k-points): 9 s on 16 vCPUs (AMD EPYC).", "Together these used 22 vCPU-minutes."]}}